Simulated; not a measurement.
{"material": "monolayer SnSe₂ on MoSi₂(110)", "family": "contacts to monolayer semiconductors", "design": {"channel": "SnSe2", "contact": "MoSi2", "face": null}, "system": "monolayer SnSe₂ on MoSi₂(110)", "channel": "SnSe₂", "contact": "MoSi₂", "contact_structure": "C11b", "contact_face": "(110)", "method": "One unstrained sheet on a slab of the contact, relaxed in r²SCAN+rVV10 by our DFT code, with 0.1 eV of Gaussian smearing, from a structure that the learned potential PET-MAD had chosen and relaxed. The free sheet's HSE06 band edges, with spin–orbit shifts from r²SCAN in VASP, are placed by the electrostatic potential at the sheet's innermost atoms. The values are the cells' weighted mean.", "check_against_measurements": {"summary": "Against published spectra of 18 monolayers on clean conductors (such as those of Bruix et al.), hole barriers were 0.20 eV off (root mean square, and 0.64 at worst), and the change from one channel to another 0.13 eV off, while three monolayer transistors' electron barriers (Xing et al. and Liu et al.) were 0.16 to 0.63 eV under the calculated ones. The change from one contact to another is much less sure: in those spectra it was 0.23 eV off, no better than predicting no change (0.20), and in devices, mostly of thicker flakes that were calculated as one sheet, it was 0.34 eV off against 0.42, a gain that rests on one laboratory's series, with only 5 of 14 large calculated changes measured at half their size or more. One more measured contact gave no result, as its relaxation didn't settle. A later comparison, with one spectrum each of MoSSe, WSSe, PtTe₂, phosphorene, arsenene and PbI₂ (such as that of Sakano et al.), was worse: their hole barriers were 0.38 eV off (0.73 for phosphorene), and a change of channel 0.41 eV, against 0.73 for predicting none. Beyond those, only the dichalcogenides of Mo and W, PtSe₂, InSe and GaSe were compared. The other properties, the metallic compounds and most of the other contacts weren't.", "properties": {"electron barrier": {"bar": "missed, with an error of 0.23 eV in a change of contact in spectra, against 0.20 for predicting no change, though it met the bar in devices and, over all the spectra, for a change of channel", "least_change_taken_as_resolved": "0.45 eV"}, "hole barrier": {"bar": "missed, with an error of 0.23 eV in a change of contact in spectra, against 0.20 for predicting no change, though it met the bar in devices and, over all the spectra, for a change of channel", "least_change_taken_as_resolved": "0.45 eV"}}, "failed": {"a barrier's change between two contacts, against spectra": "an error in a change of 0.23 eV, against a bar of 0.40 and 0.20 for predicting no change, though it beat that against devices"}}, "limits": "This is an ideal, clean and static contact to an undoped sheet, unlike a metal that is evaporated straight onto one. The free sheet's edges are moved rigidly, which leaves out the contact's screening of the gap and the mixing of their states. Barriers read from transistors can be far lower. Only pure Fe, Co and Ni have spin, and no charge density wave is looked for, though a contact's free top layer can relax into one. The sheet can shift one thin slab's work function by up to about 0.3 eV.", "caution": "Some of these results are doubtful; see the notes after them.", "definitions": "The electron barrier is the sheet's conduction edge less the Fermi level, and the hole barrier the Fermi level less its valence edge. The spacing is between the two facing planes of atoms. The work of separation parts the two without letting either relax.", "free_sheet": {"structure": "1T", "lattice_A": [3.816, 3.816], "ionisation_energy_eV": 6.482, "electron_affinity_eV": 5.047}, "values": {"electron_barrier_eV": 0.596, "hole_barrier_eV": 0.839, "work_function_of_slab_underside_eV": 4.201, "vacuum_level_change_on_adding_sheet_eV": 1.47, "rigid_work_of_separation_J_per_m2": 3.971, "spacing_between_outer_planes_A": 2.116}, "cells": [{"contact_thickness": "4 planes", "contact_strains": [-0.0228, -0.0252], "area_A2": 50.45, "weight": 0.5, "values": {"electron_barrier_eV": 0.599, "hole_barrier_eV": 0.836, "work_function_of_slab_underside_eV": 4.225, "vacuum_level_change_on_adding_sheet_eV": 1.449, "rigid_work_of_separation_J_per_m2": 4.0, "spacing_between_outer_planes_A": 2.111}, "largest_force_eV_per_A": 0.016, "structure_from_learned_potential": {"cell_A": [[7.632, 0.0, 0.0], [-3.816, 6.61, 0.0], [0.0, 0.0, 26.933]], "symbols": ["Sn", "Se", "Se", "Sn", "Se", "Se", "Sn", "Se", "Se", "Sn", "Se", "Se", "Mo", "Mo", "Mo", "Si", "Si", "Si", "Si", "Si", "Si", "Mo", "Mo", "Mo", "Si", "Si", "Si", "Si", "Si", "Si", "Mo", "Mo", "Mo", "Si", "Si", "Si", "Si", "Si", "Si", "Mo", "Mo", "Mo", "Si", "Si", "Si", "Si", "Si", "Si"], "positions_A": [[3.774, 6.582, 18.202], [3.789, 8.805, 19.708], [5.727, 7.712, 15.782], [1.841, 9.867, 18.203], [1.892, 12.089, 19.7], [3.8, 11.003, 16.317], [7.631, 6.655, 18.24], [7.634, 8.819, 19.933], [9.464, 7.754, 15.905], [5.76, 9.892, 18.243], [5.691, 12.102, 19.753], [7.641, 10.912, 15.907], [0.006, 0.001, 13.836], [3.822, 2.204, 14.001], [0.001, 4.405, 13.855], [5.143, 4.417, 13.809], [1.254, 6.564, 13.809], [1.237, 2.262, 13.761], [6.394, 2.246, 13.804], [2.495, 4.416, 13.809], [2.577, -0.057, 13.762], [1.908, 5.508, 11.593], [1.908, 1.102, 11.593], [-1.908, 3.305, 11.593], [3.187, 3.292, 11.559], [-0.629, 5.496, 11.559], [-0.629, 1.089, 11.559], [4.445, 1.114, 11.559], [0.629, 3.318, 11.559], [-3.187, 5.521, 11.559], [0.0, 4.407, 9.32], [0.0, 0.0, 9.32], [3.816, 2.203, 9.32], [1.279, 2.191, 9.27], [5.096, 4.394, 9.27], [1.279, 6.597, 9.27], [2.537, 0.013, 9.27], [6.353, 2.216, 9.27], [2.537, 4.419, 9.27], [-1.908, 3.305, 7.101], [1.908, 5.508, 7.101], [1.908, 1.102, 7.101], [-0.629, 1.089, 7.0], [3.187, 3.292, 7.0], [-0.629, 5.496, 7.0], [-3.187, 5.521, 7.0], [4.445, 1.114, 7.0], [0.629, 3.318, 7.0]]}, "structure_after_dft": {"cell_A": [[7.632, 0.0, 0.0], [-3.816, 6.61, 0.0], [0.0, 0.0, 26.933]], "symbols": ["Sn", "Se", "Se", "Sn", "Se", "Se", "Sn", "Se", "Se", "Sn", "Se", "Se", "Mo", "Mo", "Mo", "Si", "Si", "Si", "Si", "Si", "Si", "Mo", "Mo", "Mo", "Si", "Si", "Si", "Si", "Si", "Si", "Mo", "Mo", "Mo", "Si", "Si", "Si", "Si", "Si", "Si", "Mo", "Mo", "Mo", "Si", "Si", "Si", "Si", "Si", "Si"], "positions_A": [[3.803, 6.601, 18.454], [3.833, 8.843, 19.916], [5.699, 7.697, 15.712], [1.842, 9.876, 18.429], [1.943, 12.117, 19.917], [3.899, 11.064, 16.377], [7.663, 6.767, 18.489], [7.69, 8.845, 20.29], [9.535, 7.702, 15.739], [5.877, 9.86, 18.489], [5.71, 12.108, 19.96], [7.621, 11.018, 15.738], [-0.004, -0.003, 13.854], [3.813, 2.202, 13.89], [0.003, 4.408, 13.751], [5.166, 4.423, 13.763], [1.221, 6.552, 13.752], [1.238, 2.255, 13.748], [6.413, 2.262, 13.763], [2.468, 4.391, 13.752], [2.572, -0.055, 13.748], [1.908, 5.508, 11.547], [1.908, 1.102, 11.547], [-1.908, 3.305, 11.547], [3.187, 3.292, 11.522], [-0.629, 5.496, 11.522], [-0.629, 1.089, 11.522], [4.445, 1.114, 11.522], [0.629, 3.318, 11.522], [-3.187, 5.521, 11.522], [0.0, 4.407, 9.281], [0.0, 0.0, 9.281], [3.816, 2.203, 9.281], [1.279, 2.191, 9.221], [5.096, 4.394, 9.221], [1.279, 6.597, 9.221], [2.537, 0.013, 9.221], [6.353, 2.216, 9.221], [2.537, 4.419, 9.221], [-1.908, 3.305, 7.058], [1.908, 5.508, 7.058], [1.908, 1.102, 7.058], [-0.629, 1.089, 6.963], [3.187, 3.292, 6.963], [-0.629, 5.496, 6.963], [-3.187, 5.521, 6.963], [4.445, 1.114, 6.963], [0.629, 3.318, 6.963]]}}, {"contact_thickness": "5 planes", "contact_strains": [-0.0228, -0.0252], "area_A2": 50.45, "weight": 0.5, "values": {"electron_barrier_eV": 0.592, "hole_barrier_eV": 0.843, "work_function_of_slab_underside_eV": 4.178, "vacuum_level_change_on_adding_sheet_eV": 1.49, "rigid_work_of_separation_J_per_m2": 3.943, "spacing_between_outer_planes_A": 2.12}, "largest_force_eV_per_A": 0.021, "structure_from_learned_potential": {"cell_A": [[7.632, 0.0, 0.0], [-3.816, 6.61, 0.0], [0.0, 0.0, 29.202]], "symbols": ["Sn", "Se", "Se", "Sn", "Se", "Se", "Sn", "Se", "Se", "Sn", "Se", "Se", "Mo", "Mo", "Mo", "Si", "Si", "Si", "Si", "Si", "Si", "Mo", "Mo", "Mo", "Si", "Si", "Si", "Si", "Si", "Si", "Mo", "Mo", "Mo", "Si", "Si", "Si", "Si", "Si", "Si", "Mo", "Mo", "Mo", "Si", "Si", "Si", "Si", "Si", "Si", "Mo", "Mo", "Mo", "Si", "Si", "Si", "Si", "Si", "Si"], "positions_A": [[3.823, 6.497, 20.482], [3.86, 8.703, 21.986], [5.715, 7.631, 18.036], [1.918, 9.792, 20.468], [1.975, 12.012, 21.954], [3.842, 10.926, 18.594], [7.681, 6.612, 20.454], [7.701, 8.771, 22.202], [9.794, 7.465, 18.199], [5.82, 9.816, 20.516], [5.727, 12.036, 22.002], [7.723, 10.592, 18.273], [-0.001, 0.037, 16.104], [3.803, 2.199, 16.193], [0.003, 4.394, 16.127], [5.113, 4.41, 16.123], [1.252, 6.57, 16.087], [1.244, 2.27, 16.03], [6.368, 2.245, 16.098], [2.524, 4.436, 16.137], [2.572, -0.078, 16.028], [1.908, 5.508, 13.854], [1.908, 1.102, 13.854], [-1.908, 3.305, 13.854], [3.187, 3.292, 13.841], [-0.629, 5.496, 13.841], [-0.629, 1.089, 13.841], [4.445, 1.114, 13.841], [0.629, 3.318, 13.841], [-3.187, 5.521, 13.841], [0.0, 4.407, 11.585], [0.0, 0.0, 11.585], [3.816, 2.203, 11.585], [1.279, 2.191, 11.56], [5.096, 4.394, 11.56], [1.279, 6.597, 11.56], [2.537, 0.013, 11.56], [6.353, 2.216, 11.56], [2.537, 4.419, 11.56], [-1.908, 3.305, 9.315], [1.908, 5.508, 9.315], [1.908, 1.102, 9.315], [-0.629, 1.089, 9.273], [3.187, 3.292, 9.273], [-0.629, 5.496, 9.273], [-3.187, 5.521, 9.273], [4.445, 1.114, 9.273], [0.629, 3.318, 9.273], [3.816, 2.203, 7.099], [0.0, 4.407, 7.099], [0.0, 0.0, 7.099], [1.279, 6.597, 7.0], [1.279, 2.191, 7.0], [5.096, 4.394, 7.0], [2.537, 4.419, 7.0], [2.537, 0.013, 7.0], [-1.279, 2.216, 7.0]]}, "structure_after_dft": {"cell_A": [[7.632, 0.0, 0.0], [-3.816, 6.61, 0.0], [0.0, 0.0, 29.202]], "symbols": ["Sn", "Se", "Se", "Sn", "Se", "Se", "Sn", "Se", "Se", "Sn", "Se", "Se", "Mo", "Mo", "Mo", "Si", "Si", "Si", "Si", "Si", "Si", "Mo", "Mo", "Mo", "Si", "Si", "Si", "Si", "Si", "Si", "Mo", "Mo", "Mo", "Si", "Si", "Si", "Si", "Si", "Si", "Mo", "Mo", "Mo", "Si", "Si", "Si", "Si", "Si", "Si", "Mo", "Mo", "Mo", "Si", "Si", "Si", "Si", "Si", "Si"], "positions_A": [[3.808, 6.606, 20.723], [3.844, 8.85, 22.176], [5.704, 7.701, 17.995], [1.855, 9.884, 20.687], [1.954, 12.125, 22.176], [3.895, 11.063, 18.672], [7.675, 6.774, 20.745], [7.703, 8.853, 22.549], [9.534, 7.708, 18.039], [5.889, 9.867, 20.745], [5.716, 12.112, 22.223], [7.629, 11.014, 18.038], [-0.003, -0.002, 16.121], [3.813, 2.202, 16.166], [0.005, 4.41, 16.029], [5.166, 4.423, 16.057], [1.225, 6.555, 16.045], [1.238, 2.258, 16.036], [6.414, 2.262, 16.055], [2.473, 4.393, 16.044], [2.574, -0.056, 16.036], [1.908, 5.508, 13.826], [1.908, 1.102, 13.826], [-1.908, 3.305, 13.826], [3.187, 3.292, 13.81], [-0.629, 5.496, 13.81], [-0.629, 1.089, 13.81], [4.445, 1.114, 13.81], [0.629, 3.318, 13.81], [-3.187, 5.521, 13.81], [0.0, 4.407, 11.553], [0.0, 0.0, 11.553], [3.816, 2.203, 11.553], [1.279, 2.191, 11.525], [5.096, 4.394, 11.525], [1.279, 6.597, 11.525], [2.537, 0.013, 11.525], [6.353, 2.216, 11.525], [2.537, 4.419, 11.525], [-1.908, 3.305, 9.285], [1.908, 5.508, 9.285], [1.908, 1.102, 9.285], [-0.629, 1.089, 9.235], [3.187, 3.292, 9.235], [-0.629, 5.496, 9.235], [-3.187, 5.521, 9.235], [4.445, 1.114, 9.235], [0.629, 3.318, 9.235], [3.816, 2.203, 7.066], [0.0, 4.407, 7.066], [0.0, 0.0, 7.066], [1.279, 6.597, 6.976], [1.279, 2.191, 6.976], [5.096, 4.394, 6.976], [2.537, 4.419, 6.976], [2.537, 0.013, 6.976], [-1.279, 2.216, 6.976]]}}], "notes_on_the_results": {"notes": ["in the first cell, the atoms of the sheet's lowest plane lie from 1.93 to 2.60 Å over the contact's top plane, and the barriers are means over places that differ by up to 0.16 eV", "in the second cell, the atoms of the sheet's lowest plane lie from 1.93 to 2.61 Å over the contact's top plane, and the barriers are means over places that differ by up to 0.17 eV", "a bond in the sheet has changed by over 10%, so the barriers only say where the free sheet's edges would lie"]}, "run_times": ["starting structure from the learned potential PET-MAD, 2 runs (48 to 57 atoms): 48 to 52 s each on 16 vCPUs (AMD EPYC).", "r²SCAN+rVV10 relaxation in our DFT code, 2 runs (48 to 57 atoms): 337 to 542 s each on 16 vCPUs (AMD EPYC, Intel Xeon).", "r²SCAN+rVV10 single point in our DFT code, 2 runs (48 to 57 atoms): 96 to 151 s each on 16 vCPUs (AMD EPYC).", "r²SCAN+rVV10 single points on the whole and its two parts in our DFT code, 2 runs (48 to 57 atoms): 78 to 136 s each on 16 vCPUs (AMD EPYC, Intel Xeon)."]}